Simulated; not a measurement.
{"formula": "LaRhSi2", "space_group": "Pnma", "property": "orbital make-up of the electronic states", "method": {"name": "r²SCAN, with Löwdin's projections of the states", "program": "our DFT code", "known_error": "In our tests on 61 crystals, our DFT code and VASP agreed within 0.05 eV on a centre and 1 point on a share nine times in ten, but another choice of orbitals often changes a share by 10 to 60% of itself, and typically moves a centre by 0.1 eV, or by 0.3 for an early metal's d and 0.7 for a metal's p."}, "notes": ["Our DFT code projects the states on free atoms' orbitals, made orthogonal by Löwdin's method, and our own script averages over energy, so counts and shares are approximate.", "A shell's centre is the mean energy of the middle 80% of its filled states, over all its element's atoms, and its marks are the means around their 10% and 90% points. Its count includes its share of the bonds, so a formally empty shell has one too.", "Energies are from the Fermi level, and states are counted down to −12 eV, or −17 for La 5d and Si 3p. A shell may have gaps between its marks, so its centre is a mean and needn't be a level. Weight in a distant band can pull a mark far out, and the centre too.", "Densities of states are of both spins, and are converged to about 5%, except beside narrow peaks and in dips. Those at the Fermi level are averaged over about 0.1 eV, so beside a steep edge they take in its tail.", "The rest of the states lies in shells that aren't named, such as most elements' outer s, or in no orbital, as between the atoms. Most metals' empty p shells aren't projected on, so their neighbours' counts and shares take in part of that weight.", "The d shell of La is wide enough to take in part of the neighbours' states, so its weight in the filled states and at the Fermi level can be too high.", "The f shell of La is empty in the free atom, so its count is mixed in from other states, and its weight in the filled states and at the Fermi level depends much on the projection."], "caution": "The crystal's structure or ground state is in some doubt; see the notes after the results.", "structure": {"cell": {"a": 7.183, "b": 4.115, "c": 10.34}, "sites": [["La", "4c", 0.1458, 0.25, 0.1268], ["Rh", "4c", 0.4987, 0.25, 0.8841], ["Si", "4c", 0.1652, 0.25, 0.8212], ["Si", "4c", 0.1809, 0.25, 0.4235]], "relaxed_in": "r²SCAN", "starting_structure": "a calculated one from the Alexandria database"}, "values": {"filled_shells": {"La 5d": {"electrons_per_atom": 2.3, "centre_eV": -2.7, "lower_mark_eV": -8.0, "upper_mark_eV": -0.5}, "La 4f": {"electrons_per_atom": 0.2, "centre_eV": -1.94, "lower_mark_eV": -5.7, "upper_mark_eV": -0.3}, "Rh 4d": {"electrons_per_atom": 8.4, "centre_eV": -3.16, "lower_mark_eV": -5.3, "upper_mark_eV": -1.3}, "Si 3p": {"electrons_per_atom": 2.7, "centre_eV": -3.43, "lower_mark_eV": -7.4, "upper_mark_eV": -0.9}}, "states_at_the_fermi_level_per_eV_per_atom": 0.44, "mean_states_per_eV_per_atom_in_ranges_from_the_fermi_level": {"−1.5 to 0 eV": 0.55, "−0.3 to 0 eV": 0.33, "0 to 0.3 eV": 0.54, "0 to 1.5 eV": 0.39}, "shares_at_the_fermi_level_percent": {"La 5d": 31, "Rh 4d": 29, "Si 3p": 29, "La 4f": 4, "the rest": 7}, "states_at_the_fermi_level_per_eV_per_atom_of_its_element": {"La 5d": 0.54, "La 4f": 0.079, "Rh 4d": 0.51, "Si 3p": 0.25}}, "ground_state": {"method": "r²SCAN", "program": "our DFT code", "energy_above_hull_meV_per_atom": 28, "magnetic_order": "none"}, "notes_on_the_results": {"notes": ["Within 1.5 eV of the Fermi level the density of states, per eV and atom and averaged over about 0.1 eV, is highest (0.82) at −1.20 eV. Within 1.5 eV of the Fermi level it is lowest (0.21) at +1.20 eV.", "The remaining notes are on the crystal's structure and ground state.", "Another structure of this formula, one built by analogy with a form of PrRhSi₂, in space group Cmcm, lies 23 meV per atom below the crystal."]}, "run_times": {"this_property": ["Our DFT code, r²SCAN single point with density of states (16 atoms, 180 k-points, 1,008-point k-mesh for the density of states): 70 s on 16 vCPUs (Intel Xeon)."]}}